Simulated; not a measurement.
{"formula": "InAlN2", "space_group": "Pna2_1", "property": "doping limits", "method": {"name": "r²SCAN supercells of the charged native defects, at one k-point, corrected for their size, and set against HSE06's band edges", "program": "VASP 6.6.1, with our DFT code for the band edges and the permittivity, and pydefect 0.10.1 for the correction", "known_error": "Where two crystals' limits differed by 0.75 eV or more, the one with the lower value had reached the higher measured carrier density in 26 of 26 p-type pairs, mostly against three oxides, and 36 of 47 n-type ones, and in wide gaps the limits can be too hopeful by 0.7 eV or more."}, "notes": ["The limits are from vacancies of In, Al and N; interstitial In, Al and N; the antisites N on Al, N on In, Al on N, In on N and In on Al. Net charges are in brackets, with any spin. With its electrons paired, each is taken at its usual charges, or, if it has none, at growing charges of both signs, up to one that is too great for it, and beyond 4 only as far as its ions' full charges lead. Unpaired electrons are tried where one of those states has a level for them. A listed state needn't be the defect's stable one anywhere in the gap, and at a high charge may include carriers that the host traps beside it. The supercell has 64 atoms, and its images lie 10.3 Å apart. There, at one mean-value k-point, away from Γ, VASP relaxed 128 defect structures with PBEsol, and then, with r²SCAN, each defect's best at each charge that it held. A relaxation stops, often at its first step in the second functional, once it is predicted to gain under 4 meV more in the first or 8 meV in the second, and that gain is counted. One that runs out of steps may have up to 50 meV left. The size correction (after Kumagai and Oba) uses a static permittivity of 9.7 to 11.2 by axis.", "A limit is the Fermi level at which the first of these native defects costs nothing, and says nothing of whether a dopant dissolves or is shallow.", "The remaining notes are on the crystal's structure and ground state.", "The gap in r²SCAN is typically 20 to 30% too narrow, by our tests."], "caution": "Some of these results are doubtful; see the notes after them.", "structure": {"cell": {"a": 5.714, "b": 6.646, "c": 5.359}, "sites": [["In", "4a", 0.0908, 0.1235, 0], ["Al", "4a", 0.0761, 0.6256, 0.0028], ["N", "4a", 0.0596, 0.6032, 0.3545], ["N", "4a", 0.1042, 0.147, 0.4061]], "relaxed_in": "r²SCAN", "starting_structure": "a calculated one from the Materials Project"}, "values": {"host_band_gap_eV": 2.78, "p_type_limit_above_valence_band_eV": 0.28, "n_type_limit_below_conduction_band_eV": -1.32, "growth_for_these_limits": "the one that needs the least gas"}, "ground_state": {"method": "r²SCAN", "program": "our DFT code", "energy_above_hull_meV_per_atom": 14, "magnetic_order": "none"}, "notes_on_the_results": {"notes": ["Aligned by the mean electrostatic potential, HSE06's valence-band top lies 0.59 eV below r²SCAN's, and its conduction-band bottom 0.12 eV above r²SCAN's, whose gap is 2.07 eV with the supercell's settings. The chemical potentials are bounded by the crystal's competing phases, calculated in our DFT code with r²SCAN at 0 K, and by N₂ at 1000 K and 1 bar, with free energies from CODATA and the NIST-JANAF tables. Any lower form of its own formula is ignored. These energies put the crystal 14 meV per atom above its competing phases of other formulas, which is within the functional's error, so it is taken as level with them, which narrows the chemical potentials' range or fixes them.", "p-type limit: 0.28 eV, counted from the valence-band top into the gap. With the Fermi level there, the N vacancy (3+) costs nothing. This is with chemical potentials, counted from the elements at 0 K, of 0.00 eV for In, −3.06 eV for Al and −0.20 eV for N, in equilibrium with elemental In, solid AlN from the Materials Project and solid InN from the Materials Project. By these energies the crystal can't form from N₂ at 1000 K and 1 bar (−1.03 eV for N), so the growth that needs the least of that gas is taken, whether or not it is the best. For p-type doping it is usually the worst.", "In that growth, with the Fermi level at the valence-band top, the formation energies, in the order in which the donors would pin it, are −0.83 eV for the N vacancy (3+), −0.28 eV for the N vacancy (2+, spin 1/2), −0.51 eV for In on N (4+), 0.23 eV for interstitial Al (3+), 1.31 eV for Al on N (4+), 0.99 eV for interstitial In (3+), 0.33 eV for the N vacancy (+), 1.83 eV for Al on N (5+, spin 1/2), 2.22 eV for Al on N (6+), 1.16 eV for In on N (3+, spin 1/2), 2.76 eV for In on N (6+), 1.47 eV for interstitial N (3+), 1.23 eV for interstitial N (2+, spin 1/2), 3.57 eV for Al on N (3+, spin 1/2), 3.66 eV for N on In (3+, spin 1/2), 3.09 eV for interstitial In (2+, spin 1/2), 3.26 eV for In on N (2+, spin 1), 3.85 eV for N on Al (2+), 2.12 eV for interstitial N (+, spin 1), 4.38 eV for N on In (2+), 5.68 eV for Al on N (2+), 5.18 eV for N on Al (+, spin 1/2), 5.25 eV for interstitial In (+), 5.78 eV for N on In (+, spin 1/2), 5.79 eV for In on N (+, spin 1/2) and 8.21 eV for Al on N (+, spin 1/2). Where a defect costs more at a greater charge, by these energies it never takes that charge with the Fermi level in the gap. Around the N vacancy (3+), its 2 nearest Al (at first 1.90 Å away) move about 0.45 Å outwards, and its 2 nearest In (at first 2.18 Å away) move about 0.4 Å outwards.", "n-type limit: −1.32 eV, counted from the conduction-band bottom into the gap, and so inside the band. Only with the Fermi level there would the In vacancy (3−) cost nothing. This is in the same growth.", "In that growth, with the Fermi level at the conduction-band bottom, the formation energies, in the order in which the acceptors would pin it, are 3.96 eV for the In vacancy (3−), 5.29 eV for the Al vacancy (3−), 4.29 eV for the In vacancy (2−, spin 1/2), 8.90 eV for N on In (4−), 7.46 eV for N on In (3−, spin 1/2), 7.57 eV for interstitial N (3−), 5.31 eV for the Al vacancy (2−, spin 1/2), 6.69 eV for interstitial N (2−, spin 1/2), 7.59 eV for N on In (2−), 7.68 eV for N on Al (2−), 4.35 eV for the N vacancy (−), 4.40 eV for interstitial N (−), 9.55 eV for In on N (2−), 11.84 eV for Al on N (2−), 6.44 eV for N on In (−, spin 1/2), 7.10 eV for N on Al (−, spin 1/2), 8.49 eV for In on N (−, spin 1/2) and 10.87 eV for Al on N (−, spin 1/2). Where a defect costs more at a greater charge, by these energies it never takes that charge with the Fermi level in the gap. Around the In vacancy (3−), its 4 nearest N (at first 2.15 to 2.18 Å away) move about 0.2 Å outwards.", "HSE06 often falls short in a gap this wide. DD-RSH-CAM, a hybrid whose exact exchange follows the crystal's screening in r²SCAN, puts the band edges 3.2 eV apart, by our DFT code and without spin–orbit coupling. With its edges in place of HSE06's, the same defects would give a p-type limit of 0.63 eV and an n-type limit of −1.27 eV. In our tests on four oxides and nitrides, published n-type limits lay within about 0.2 eV of DD-RSH-CAM's, and three p-type ones between the two hybrids'.", "N on Al (4+), N on Al (3+), N on In (4+) and In on N (5+) are left out, since each doesn't hold that charge here, and takes electrons from the valence band or from distant atoms. The N vacancy (3−), the N vacancy (2−), N on Al (4−), N on Al (3−), N on In (6−), N on In (5−), Al on N (4−), Al on N (3−), In on N (4−), In on N (3−), In on Al (2−) and In on Al (−) are left out, since each doesn't hold that charge here, and gives electrons to the conduction band or to distant atoms. Whether a defect holds a charge was tested only in PBEsol or r²SCAN, so a state that is left out might be held with the Fermi level between r²SCAN's band edge and HSE06's. Both limits lie beyond r²SCAN's own band edges, so such a state could pin the Fermi level sooner. Far inside a band, a charge state that wasn't calculated can form first. So may one that the defect doesn't hold at the band's edge. Such a limit can therefore be too hopeful, by up to about 1 eV."]}, "run_times": {"this_property": ["Our DFT code, r²SCAN single point (16 atoms, 48 k-points): 12 s on 4 vCPUs (Intel Xeon 6975P-C).", "Our DFT code, HSE06 single point with band energies (16 atoms, 54 k-points, bands at 2 k-points): 54 s on 16 vCPUs (AMD EPYC).", "Our DFT code, r²SCAN single point with band energies (16 atoms, 108 k-points, bands at 4 k-points): 10 s on 4 vCPUs (AMD EPYC 9R45).", "Our DFT code, r²SCAN DFPT Γ-point phonons, permittivity and Born charges with their ground state (16 atoms, 72 k-points, further k-points of its own for the field's response): 5 s on one H100 GPU.", "pydefect, finite-size charge corrections, 175 runs: 2 to 4 s each on 4 vCPUs, summing to 7.5 min.", "Our DFT code, r²SCAN DFPT permittivity and Born charges with their ground state (16 atoms, 72 k-points, further k-points of its own for the field's response): 30 s on 16 vCPUs (AMD EPYC).", "Our DFT code, RPA@r²SCAN dielectric matrix at one q-point with its ground state (16 atoms, 2 k-points, 849 empty bands, 150 eV screening cutoff): 7 s on 16 vCPUs (AMD EPYC).", "Our DFT code, DD-RSH-CAM single point (16 atoms, 54 k-points): 83 s on 16 vCPUs (Intel Xeon).", "Our DFT code, DD-RSH-CAM's screened stand-in single point with band energies (16 atoms, 54 k-points, bands at 2 k-points): 67 s on 16 vCPUs (AMD EPYC).", "Its runs, timed or not, include those on the perfect crystal, and any on an element, but not those behind its hull of competing phases."]}}